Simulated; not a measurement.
{"formula": "CaMgGeO4", "space_group": "Pnma", "property": "Seebeck coefficient against doping and temperature", "of": {"carriers": "electrons"}, "method": {"name": "Boltzmann equation at a constant relaxation time, on HSE06's bands with spin–orbit coupling, as our own script fitted them to its levels and r²SCAN's", "program": "The DFT code and BoltzTraP2 26.3.1", "known_error": "In our only tests with gaps over 1 eV in r²SCAN, on three oxides and TiCoSb, whose gaps reach 2.2 eV, it fell short of all 14 measured coefficients, typically by a third. Our checks add no k-points between the lines that a note describes, so a value can occasionally be off by several times what they show, above all where many bands cross near an edge, as in a supercell."}, "notes": ["Each mass is that of one parabolic band with as many electrons and the same conductivity or Seebeck coefficient.", "The values without an axis are for grains of all orientations side by side.", "While one sign of carrier conducts, the coefficient depends on how the relaxation time changes with energy, and not on its length. The second set of values has scattering in proportion to the density of states, which in doped crystals missed measurements by more, nearly always falling short, and sometimes had the wrong sign.", "The highest power factor is sought among the dopings of 10¹⁷ to 10²¹ per cm³ that give the coefficient the carriers' own sign, and leave the Fermi level within 0.5 eV of the gap.", "Doping only moves the Fermi level in the static crystal's bands, which is crude at 10²¹ per cm³. Phonon drag and polarons are left out, and whether the crystal can be so doped or so heated isn't calculated.", "The remaining notes are on the crystal's structure and ground state.", "The gap in r²SCAN is typically 20 to 30% too narrow, by our tests."], "values": {"net_doping_per_cm3": [1e+18, 1e+19, 1e+20, 1e+21], "seebeck_coefficient_microvolt_per_K": {"300 K": [-384, -196, -60, null], "600 K": [-475, -280, -111, null], "900 K": [-529, -332, -152, null]}, "seebeck_coefficient_with_scattering_by_density_of_states_microvolt_per_K": {"300 K": [-338, -155, -38, null], "600 K": [-427, -234, -76, null], "900 K": [-479, -284, -109, null]}, "seebeck_coefficient_by_axis_microvolt_per_K": {"a": {"300 K": [null, null, -60, null], "600 K": [-475, -280, -111, null], "900 K": [-528, -332, -151, null]}, "b": {"300 K": [-384, -196, -60, null], "600 K": [-476, -281, -112, null], "900 K": [-530, -333, -152, null]}, "c": {"300 K": [-384, -196, -60, null], "600 K": [-475, -280, -111, null], "900 K": [-529, -332, -151, null]}}, "conductivity_over_relaxation_time_1e18_per_ohm_m_s": {"300 K": [0.065, 0.64, 6.1, null], "600 K": [0.063, 0.62, 6.0, null], "900 K": [0.061, 0.61, 5.9, null]}, "conductivity_over_relaxation_time_by_axis_1e18_per_ohm_m_s": {"a": {"300 K": [null, null, 5.7, null], "600 K": [0.059, 0.59, 5.6, null], "900 K": [0.057, 0.57, 5.5, null]}, "b": {"300 K": [0.063, 0.62, 5.9, null], "600 K": [0.061, 0.61, 5.9, null], "900 K": [0.059, 0.59, 5.7, null]}, "c": {"300 K": [0.07, 0.7, 6.6, null], "600 K": [0.068, 0.68, 6.5, null], "900 K": [0.066, 0.66, 6.4, null]}}, "fermi_level_above_the_conduction_band_bottom_eV": {"300 K": [-0.05, 0.02, 0.17, null], "600 K": [-0.15, -0.03, 0.16, null], "900 K": [-0.28, -0.1, 0.14, null]}, "conductivity_mass_in_electron_masses": {"300 K": [0.44, 0.44, 0.46, null], "600 K": [0.45, 0.45, 0.47, null], "900 K": [0.46, 0.46, 0.48, null]}, "seebeck_mass_in_electron_masses": {"300 K": [0.43, 0.43, 0.44, null], "600 K": [0.43, 0.44, 0.44, null], "900 K": [0.44, 0.44, 0.44, null]}, "highest_power_factor_over_relaxation_time_1e10_W_per_m_K2_s": {"300 K": 2.7, "600 K": 7.6, "900 K": 14}, "doping_at_that_power_factor_per_cm3": {"300 K": 3e+19, "600 K": 7e+19, "900 K": 1e+20}, "seebeck_coefficient_at_that_power_factor_microvolt_per_K": {"300 K": -128, "600 K": -133, "900 K": -136}, "gap_of_these_bands_eV": 5.56}, "structure": {"cell": {"a": 11.241, "b": 6.379, "c": 4.993}, "sites": [["Ca", "4c", 0.2255, 0.25, 0.488], ["Mg", "4a", 0, 0, 0], ["Ge", "4c", 0.42, 0.25, 0.9214], ["O", "4c", 0.0577, 0.25, 0.7559], ["O", "4c", 0.4209, 0.25, 0.2693], ["O", "8d", 0.1474, 0.5319, 0.2645]], "relaxed_in": "r²SCAN", "starting_structure": "a calculated one from the Materials Project"}, "ground_state": {"method": "r²SCAN", "program": "dft", "energy_above_hull_meV_per_atom": 0, "magnetic_order": "none"}, "notes_on_the_results": {"notes": ["The bands are r²SCAN's, corrected by a fit to HSE06's own levels at 38 k-points. Near the edges the fit misses a point that is left out of it by about 5 meV, on average.", "The bands have a gap of 5.56 eV, against a gap of 4.45 eV in r²SCAN with spin–orbit coupling.", "Within 0.3 eV of their bottom, the conduction bands have minima at Γ (one valley).", "The sums count the calculated bands' states within 1.2 eV of the band edges, with BoltzTraP2's limit on the Fermi function's argument (fd._FD_XMAX) set to 60. For the second set, our script finds the mean squared velocity at each energy in bins of 0.005 meV, on up to eight randomly shifted k-meshes.", "BoltzTraP2 interpolated the bands from 240 k-points that symmetry leaves distinct, and misses further points near the edges by about 1 meV. The crystal's lattice planes lie up to 11.2 Å apart, so each k-point near a band edge was put on a line of 12 across the zone, at right angles to those planes. As a check, the sums were repeated with lines of half as many, and with a Fourier series that is smoother from one line to the next, each time with other random shifts. That changes the given tables of Seebeck coefficients and conductivities by 5% or less, with a coefficient's size taken as at least 86 μV/K and at most 500. Any that it changes by over 5%, or doesn't give, is null, as is an axis's coefficient wherever its conductivity is. So is any mass or power factor that rests on one, or itself changes by over 10%, or whose best doping isn't settled.", "A Seebeck coefficient is also null where the Fermi level would lie over 0.5 eV beyond the gap, which wasn't calculated."]}, "run_times": {"this_property": ["r²SCAN+SOC single point with band energies, 4 runs (28 atoms, 24 k-points): from 21 s (bands at 8 k-points) to 69 s (bands at 60 k-points) on 16 vCPUs (AMD EPYC), summing to 2.5 min.", "Gaussian-process model of a hybrid's correction to the bands, 3 runs: 1 s each on 4 vCPUs (AMD EPYC), summing to 3 s.", "HSE06+SOC single point with band energies, 5 runs (28 atoms, 18 k-points, bands at 6 k-points, light settings): 74 to 86 s each on 32 vCPUs (AMD EPYC), summing to 6.6 min.", "r²SCAN+SOC single point with band energies, 3 runs (28 atoms, 24 k-points): from 50 s (bands at 53 k-points) to 2.4 min (bands at 52 k-points) on 16 vCPUs (Intel Xeon), summing to 5.0 min.", "BoltzTraP2, band interpolation and Boltzmann transport, 3 runs (28 atoms, 25 bands): from 32 s (240 irreducible k-points) to 41 s (166 irreducible k-points) on 4 vCPUs (AMD EPYC), summing to 1.9 min.", "BoltzTraP2, band interpolation and search for valleys (28 atoms, 25 bands, 88 irreducible k-points): 3 s on 4 vCPUs (AMD EPYC).", "Together these used 5.7 vCPU-hours."]}}